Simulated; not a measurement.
{"formula": "Zr5Pb3Se", "space_group": "P6_3/mcm", "property": "surface energy and work function", "of": {"face": "(1 0 -1 0)", "terminations": ["ZrPbSe, with Zr at 1.97 Å beneath it as cut", "Zr, with Zr at 0.54 Å and Pb at 1.01 Å beneath it as cut"]}, "method": {"name": "r²SCAN on a slab", "program": "dft", "known_error": "In our r²SCAN tests, work functions were 0.2 eV too low on average and up to 0.7 (37 faces of 16 crystals), and five elements' mean surface energies within 21% of measurement; compounds' are untested."}, "notes": ["The surface stress is rough: in our test on one face of a metal, it went from 0.8 to 1.9 N/m with the mesh and the thickness.", "The cut breaks 15.0 Zr–Pb (3.03 to 3.08 Å), 7.5 Zr–Se (2.74 Å) and 7.5 Zr–Zr (3.61 Å) bonds per nm², for the two new faces together.", "The slab's two sides differ, so its energy and stress are their means, and any pair of numbers is in the order of the terminations.", "The slab is bare and stoichiometric. A learned potential (PET-OMat) chose its cut and starting positions, from which r²SCAN relaxed it, with its middle held. A reconstruction may have been missed, and no other thickness was tried.", "The values leave out spin–orbit coupling."], "structure": {"cell": {"a": 8.714, "c": 6.119}, "sites": [["Zr", "4d", "1/3", "2/3", 0], ["Zr", "6g", 0.261, 0, 0.25], ["Pb", "6g", 0.605, 0, 0.25], ["Se", "2b", 0, 0, 0]], "relaxed_in": "r²SCAN", "starting_structure": "a calculated one from the Open Quantum Materials Database", "slab": {"atoms": 36, "thickness_A": 15.1, "surface_cell": {"a": 6.12, "b": 8.71, "gamma": 90.0}}}, "values": {"mean_surface_energy_J_per_m2": 1.43, "work_function_eV": [4.1, 3.67], "mean_tensile_surface_stress_averaged_over_directions_N_per_m": 1.1, "outer_atoms_move_out_from_slab_middle_A": [{"Se": 0.19, "Pb": 0.08, "Zr": -0.19}, {"Zr": -0.29}]}, "ground_state": {"method": "r²SCAN", "program": "dft", "energy_above_hull_meV_per_atom": 0, "magnetic_order": "none"}, "notes_on_the_results": {"notes": ["Another cut of this face gives 1.45 J/m²."]}, "run_times": {"this_property": ["The learned potential PET-OMat, first guess at the structure, which DFT may not use (18 atoms): 12 s on 4 vCPUs (Intel Xeon).", "The learned potential PET-OMat, screening and relaxations of candidate slabs, 4 runs: from 47 s (at most 112 atoms, 1 face) to 3.4 min (at most 112 atoms, 11 faces) on 16 vCPUs, summing to 6.0 min.", "r²SCAN relaxation in a fixed cell, 5 runs (cell with vacuum): from 32 s (36 atoms, 25 k-points, 4 steps) to 2.4 min (90 atoms, 12 k-points, 6 steps) on 16 vCPUs (AMD EPYC), summing to 7.2 min.", "r²SCAN single point, 9 runs: from 16 s (18 atoms, 539 k-points) to 3.5 min (90 atoms, 24 k-points, cell with vacuum) on 16 vCPUs (AMD EPYC), summing to 12 min.", "Together these used 6.7 vCPU-hours.", "These runs were for 5 cuts of its faces together."]}}